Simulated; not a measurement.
{"conductor": "Cu (fcc)", "boundary": "Σ3 (110) twist boundary", "disorientation_deg": 60.0, "series": ["The resistance of grain boundaries in Cu (fcc): twist on (110)", "The resistance of the Σ3 (110) twist boundary in cubic conductors"], "method": "Landauer transmission at zero bias between two semi-infinite perfect crystals, from plane-wave PAW DFT in our DFT code, in r²SCAN, PBEsol and LAK (the meta-GGA of Lebeda, Aschebrock and Kümmel), all on one structure. The junction's potential comes from a slab of 116 atoms, with about 15 Å or more of each crystal, k-points that span 38 Å or more, a Gaussian smearing of 0.1 eV and no search for lower electronic states. The program then solved that slab again with Fermi–Dirac occupations at 300 K, on k-points that it chose for an error of 1% in the resistance (504 inequivalent ones in r²SCAN, where the table of runs counts the first run's). Each crystal's potential comes from a bulk run of its own. The plane waves fade out smoothly around 450 eV in r²SCAN, 360 eV in PBEsol and 570 eV in LAK. The conductance per area, G, is averaged over the electrons' energies at 300 K, with the atoms at rest, and is summed over 2,581 inequivalent k-points in r²SCAN, which the program refined. With G₁ and G₂ the perfect crystals' ballistic conductances, the specific resistance is 1/G − (1/G₁ + 1/G₂)/2, a formula that takes the arriving electrons' directions to be randomised. 1 fΩ m² is 10⁻¹⁵ Ω m².", "structure_found_by": "The clean boundary is flat, ordered and at 0 K. 2,004 trials on interatomic potentials, ranked by the learned potential PET-MAD, proposed its forms. r²SCAN relaxed the best in a periodic bicrystal, whose boundaries are about 13 Å apart, and this is the lowest that ended soundly, or the simplest that ties with it. It was then set between two perfect crystals at r²SCAN's lattice, which were held at the offset of that bicrystal's grains, and r²SCAN relaxed the 19 Å between them again, in a slab with about 7 Å or more of each.", "tests": "On 15 ordered grain boundaries in 11 conductors, 25 Å of each crystal in the slab changed the resistance by at most 0.5%. Relaxing a region about 10 Å thicker around each of those boundaries changed its resistance by at most 2%. As a second code, SIESTA with TBtrans repeated 200 of our smaller ordered boundaries in PBEsol, on the same structures and by the same formula. Of those, 95 had a guest, and 183 were drawn at random. It gave no result on 2 more. Our DFT code's whole resistance differed from SIESTA's by a median 1.3%, and by at most 20%.", "lab_check": "This method missed its lab check. As a share of what measured polycrystals show for each boundary crossed, which is itself uncertain by up to twofold, the median resistance of clean coincidence boundaries was about 90% in Al, 20% in Cu and 20% in Ni. Against less certain measurements it was about 50% in Au and 80% in Mo. Aluminium's coherent twin resisted 9 times as much as in its one measurement, in each of two programs. Earlier studies by this method missed too, as real boundaries in bulk metals resisted more than the calculated ones.", "doubts": ["Some of these results are doubtful; see the notes after them."], "results": {"r²SCAN": {"specific_resistance_fOhm_m2": 0.117, "conductance_per_fOhm_m2": 1.031, "perfect_crystal's_ballistic_conductance_per_fOhm_m2": 1.17, "percent_of_channels_reflected": 12.1, "percent_that_must_reflect_for_want_of_a_channel_at_the_same_wavevector_of_this_cell": 4.0, "program's_estimate_of_the_k_sum's_error_in_the_conductance_percent": 0.2}, "PBEsol": {"specific_resistance_fOhm_m2": 0.118, "conductance_per_fOhm_m2": 1.032, "perfect_crystal's_ballistic_conductance_per_fOhm_m2": 1.17, "percent_of_channels_reflected": 12.2, "percent_that_must_reflect_for_want_of_a_channel_at_the_same_wavevector_of_this_cell": 4.0, "program's_estimate_of_the_k_sum's_error_in_the_conductance_percent": 0.2}, "LAK": {"specific_resistance_fOhm_m2": 0.121, "conductance_per_fOhm_m2": 1.026, "perfect_crystal's_ballistic_conductance_per_fOhm_m2": 1.17, "percent_of_channels_reflected": 12.4, "percent_that_must_reflect_for_want_of_a_channel_at_the_same_wavevector_of_this_cell": 4.0, "program's_estimate_of_the_k_sum's_error_in_the_conductance_percent": 0.3}}, "range_across_methods_as_percent_of_their_mean": 2.7, "resistivity_that_one_such_boundary_across_a_line_every_10_nm_would_add_uOhm_cm": {"r²SCAN": 1.17, "PBEsol": 1.18, "LAK": 1.21}, "the_boundary": {"about": "In r²SCAN, for the clean boundary in the periodic bicrystal. A bond joins atoms within 3.05 Å. An atom is disturbed if its neighbours lie, as a root mean square, over a tenth of the shortest bond from their places in either grain.", "lattice_constants_A": [3.576, 3.576, 3.576], "energy_J_m2": 0.793, "excess_volume_A3_per_A2": 0.1, "repeat's_area_A2": 27.1, "the_boundary's_plane_is": "no mirror or glide plane", "disturbed_atoms_per_nm2": 47.9, "net_bonds_missing_per_nm2": 0.0, "shortest_distances_A": {"bicrystal": {"Cu–Cu": 2.36}, "bulk": {"Cu–Cu": 2.53}}}, "its_electrons": {"method": "r²SCAN", "percent_reflected_at_0.15_eV_below_the_Fermi_level_at_it_and_0.15_eV_above": [11, 12, 13], "least_and_most_Bader_charge_e": {"between_the_crystals": {"Cu": [-0.03, 0.03]}, "in_the_lower_crystal": {"Cu": 0.0}}}, "structure": {"repeat_in_the_plane_A": [[4.3793, 0.0, 0.0], [0.0, 6.1932, 0.0]], "lower_crystal": {"fills_the_heights_below_A": 4.081, "vectors_A": [[-1.4598, -2.0644, 0.0], [2.9195, -2.0644, 0.0], [-0.7299, 2.0644, 1.2642]], "atoms_A": [["Cu", 2.555, 5.161, 5.977]]}, "atoms_between_A": [["Cu", 3.281, 3.093, 4.704], ["Cu", 1.828, 1.023, 4.714], ["Cu", 0.359, 5.156, 4.728], ["Cu", 2.543, 5.15, 6.003], ["Cu", 1.091, 3.088, 5.957], ["Cu", 4.016, 1.016, 5.974], ["Cu", 1.825, 1.009, 7.238], ["Cu", 3.286, 3.084, 7.207], ["Cu", 0.345, 5.148, 7.292], ["Cu", 1.12, 3.087, 8.445], ["Cu", 4.008, 1.006, 8.496], ["Cu", 2.522, 5.152, 8.59], ["Cu", 3.365, 3.099, 9.672], ["Cu", 1.801, 1.018, 9.757], ["Cu", 0.309, 5.181, 9.921], ["Cu", 1.282, 3.148, 10.881], ["Cu", 3.952, 1.073, 11.016], ["Cu", 2.469, 5.264, 11.284], ["Cu", 3.626, 3.279, 12.083], ["Cu", 1.678, 1.181, 12.272], ["Cu", 0.255, 5.411, 12.717], ["Cu", 1.6, 3.456, 13.29], ["Cu", 3.724, 1.343, 13.497], ["Cu", 2.452, 5.575, 14.166], ["Cu", 3.909, 3.596, 14.528], ["Cu", 1.369, 1.511, 14.698], ["Cu", 0.292, 5.698, 15.57], ["Cu", 1.782, 3.683, 15.79], ["Cu", 3.422, 1.605, 15.903], ["Cu", 2.509, 5.755, 16.917], ["Cu", 4.0, 3.717, 17.048], ["Cu", 1.147, 1.635, 17.118], ["Cu", 0.338, 5.771, 18.234], ["Cu", 1.821, 3.721, 18.31], ["Cu", 3.297, 1.642, 18.352], ["Cu", 2.538, 5.772, 19.525], ["Cu", 1.092, 1.642, 19.593], ["Cu", 4.015, 3.715, 19.568], ["Cu", 3.279, 1.638, 20.846], ["Cu", 1.827, 3.708, 20.832], ["Cu", 0.355, 5.768, 20.81], ["Cu", 1.091, 1.632, 22.101], ["Cu", 4.017, 3.702, 22.093], ["Cu", 2.55, 5.762, 22.082]], "upper_crystal": {"fills_the_heights_above_A": 22.727, "vectors_A": [[1.4598, -2.0644, 0.0], [2.9195, 2.0644, 0.0], [-2.1896, 0.0, 1.2642]], "atoms_A": [["Cu", 1.095, 1.628, 19.566]]}}, "notes_on_the_results": {"doubts": ["A lower candidate was set aside, since its grains had distorted to their middles or its relaxation hadn't ended."]}, "run_times": ["r²SCAN relaxation between two leads, in our DFT code (80 atoms): 15 s on one H200.", "r²SCAN transmission in our DFT code (116 atoms): 733 s on one H200.", "PBEsol transmission in our DFT code (116 atoms): 304 s on one H200.", "LAK transmission in our DFT code (116 atoms): 1,338 s on one H200."]}